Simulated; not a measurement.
{"formula": "CuPaSn2S5", "space_group": "Cmc2_1", "property": "effective masses", "method": {"name": "r²SCAN+rVV10 without spin–orbit coupling or phonons, as the bare bands' conductivity masses, averaged over each edge's carriers at 300 K", "program": "The DFT code and BoltzTraP2 26.3.1"}, "notes": ["The layers lie in the ac plane.", "By the lengths of its bonds it only just counts as layered, so the mass within its layers needn't be that of separate sheets.", "A carrier's mass is the harmonic mean over directions.", "The distance to the next band is the least at one k-point, among the states within 0.1 eV of the edge.", "Values are capped at 50 mₑ. A heavier mass is only rough, and the interpolation's noise can make it far too light.", "In reality an actinide's 5f bands are much changed by spin–orbit coupling and by correlation, which are left out, so the figures for any edge that is made of them are only a rough guide.", "Coordinates of k are in the reciprocal axes of the conventional cell.", "The remaining notes are on the crystal's structure and ground state.", "Few compounds of Pa have been made, so a missing competing phase is likelier than usual.", "r²SCAN+rVV10 puts Cu's and Ag's filled d levels too high, so such a compound's gap is typically 0.6 to 1.1 eV too narrow, and can close.", "With spin–orbit coupling a gap in r²SCAN+rVV10 is usually too narrow, so it needn't be nearer the real one than the gap without."], "caution": "Some of these results are doubtful; see the notes after them.", "structure": {"cell": {"a": 3.973, "b": 17.651, "c": 12.042}, "sites": [["Cu", "4a", 0, 0.0703, 0], ["Pa", "4a", 0, 0.2961, 0.4274], ["Sn", "4a", 0, 0.3821, 0.8012], ["Sn", "4a", 0, 0.4131, 0.1702], ["S", "4a", 0, 0.0081, 0.1667], ["S", "4a", 0, 0.1446, 0.4452], ["S", "4a", 0, 0.1931, 0.0693], ["S", "4a", 0, 0.2254, 0.7826], ["S", "4a", 0, 0.4449, 0.401]], "relaxed_in": "r²SCAN+rVV10", "starting_structure": "a calculated one from the Alexandria database"}, "values": {"electron_mass_mₑ": 8.9, "electron_masses_by_direction_mₑ": {"along a": 4.1, "along c": 13, "along b": "over 50"}, "electron_mass_within_layers_mₑ": 6.3, "electron_density_of_states_mass_mₑ": 13, "effective_density_of_conduction_states_at_300_K_per_cm3": 1.2e+21, "conduction_bottom_at": "near k = (0.42, 0.78, 0)", "distance_to_the_next_conduction_band_eV": 0.0, "hole_mass_mₑ": 0.69, "hole_masses_by_direction_mₑ": {"along a": 0.39, "along b": 1.1, "along c": 1.2}, "hole_mass_within_layers_mₑ": 0.59, "hole_density_of_states_mass_mₑ": 0.75, "effective_density_of_valence_states_at_300_K_per_cm3": 1.6e+19, "valence_top_at": "Γ", "distance_to_the_next_valence_band_eV": 0.23}, "ground_state": {"method": "r²SCAN+rVV10", "program": "dft", "energy_above_hull_meV_per_atom": 29, "magnetic_order": "none"}, "notes_on_the_results": {"notes": ["Electrons, whose edge lies at a point near k = (0.42, 0.78, 0): 4.11 mₑ along a, 13.3 along c and 56 along b, with a harmonic mean of 8.91. Within the layers the mass runs from 4.11 mₑ along a to 13.3 along c, with a harmonic mean of 6.27. Their density-of-states mass, with all bands and valleys, is 13.4 mₑ. At the edge's own wavevector, the next band lies 0.07 eV higher. Among the states within 0.1 eV of the edge, that vertical distance falls to zero.", "The gap of these bands, 0.56 eV, is well under HSE06's with spin–orbit coupling, 1.08, so their edges may be other states than the real ones, or have other shapes."], "on_the_method": {"known_error": "We have no test on bands as narrow as its electrons', whose masses depend strongly on the functional, and whose real carriers often hop as small polarons."}}, "run_times": {"this_property": ["r²SCAN+rVV10 single point with band energies, 7 runs (18 atoms, 81 k-points): from 8 s (bands at 1 k-point) to 47 s (bands at 320 k-points) on 16 vCPUs, summing to 3.4 min.", "BoltzTraP2, band interpolation and Boltzmann transport (18 atoms, 10 bands, 440 irreducible k-points): 11 s on 4 vCPUs (Intel Xeon).", "Together these used 56 vCPU-minutes."]}}